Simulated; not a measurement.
{"step": "CHCHC* → CHC* + CH*", "face": "Mo₃Si(110)", "about": "Part of a network of reactions for the thermal atomic layer deposition of Mo3Si on itself. The slab was cut from the crystal at rev-vdW-DF2's lattice (a = 4.891 Å), and is 6.7 Å thick, with its lowest 44% of atoms held and Si outermost. In rev-vdW-DF2 it had the lowest surface energy of 15 endings of 5 low-index faces that aren't polar, each in its smallest cell, at chemical potentials midway between those of the film's equilibria with its two neighbouring solids. In rev-vdW-DF2's tests of this slab with Cl, CO and an adatom, a finer k-mesh than the energies' moved an energy of adsorption by up to 0.008 eV (0.5%), a wider cell (where the site was the same) by 0.005 eV (0.3%), and more held layers by 0.05 eV (3.1%), where the percentages are of those energies' mean size.", "method": "Plane-wave PAW DFT in our DFT code. rev-vdW-DF2 made the structures and vibrations, from starts that learned potentials proposed, and r²SCAN+rVV10, optB88-vdW and RPBE are single points on those structures. optB88-vdW is close kin to rev-vdW-DF2, so their agreement shows little, and RPBE has no dispersion, so it binds large fragments too weakly. A star marks what is adsorbed. Each fragment is alone in its cell on a clean face, where a film that grows is crowded and rough. Energies are electronic, with no zero-point energy unless they say so. The slab is Mo48Si24, with its lowest 32 atoms held, in a cell of 1.35 nm² by 22.5 Å, with a dipole correction. Its k-mesh is 2×2 shifted for structures and 3×3 shifted for energies, which are extrapolated from a Gaussian smearing of 0.2 eV. Each energy had a search for lower electronic states. rev-vdW-DF2's also tested for a magnet, and the other methods have spin only where it found one. Wavenumbers are with the slab held still, so by the reduced mass the stretch of a bond to one of its atoms is too low, by up to about half where that atom is much the lighter. Reactants and products are each at their lowest found, and apart, from runs that aren't among those timed here. Atoms count as bonded within 1.22 times the sum of their covalent radii plus 0.1 Å, and hollows of different stacking aren't told apart.", "search": "The learned potential PET-MAD began 18 scans and 40 guesses with the bonds half made, and refined the lowest, which it also tried at 24 other places. Another learned potential climbed from 32 copies of the lowest tops. DFT tried 2 of the lowest paths, and a lower one may exist. Moves between sites and conformers are taken to be faster than the step. One calculator jumped between all these structures, which is the likely cause of any warning on its trajectory's energy.", "known_errors": ["Against 15 barriers of small molecules on Ru, Rh, Ir and NiAl, derived from measurements (three are those of functionals that match molecular beams, one of them RPBE), the mean absolute error was 0.41 eV (46% of the mean size) in rev-vdW-DF2, 0.50 (55%) in r²SCAN+rVV10, 0.35 (39%) in optB88-vdW and 0.16 (18%) in RPBE. On average rev-vdW-DF2 put the 7 from the gas 0.56 eV (77%) too low, the 5 splittings on the surface 0.29 eV (31%) too low and the 3 recombinations 0.28 eV (22%) too high. In rev-vdW-DF2, 29 differences between them of over 0.2 eV (0.87 on average) were 58% off, and 86% had the right sign. So rev-vdW-DF2 missed our pass mark (0.2 eV and 25%, with differences under 50% off and 85% right in sign). RPBE met it. Trends between faces are barely tested. No measured case had a halogen, a precursor or a large ligand, or was on Mo or a silicide.", "A random 162 steps were searched again on PET-MAD alone, about three times as hard and from another seed. In rev-vdW-DF2 its top was over 0.1 eV lower (about 14% of a typical barrier) in 24, and that much higher in 11. Only 10 of the lower ones were converged saddles that lead to the products, and those were at most 0.5 eV lower.", "As a test of the program alone, VASP made r²SCAN+rVV10 single points on the same structures for 1099 steps of smaller fragments without spin. Its barriers differed from our DFT code's by a mean 0.004 eV (0.6% of their mean size), and by at most 0.03."], "outcome": "The top is a saddle that was converged on DFT's forces, with a negative curvature along its mode. DFT relaxations from its two sides gave the structures before and after it. Those could stop at 0.05 eV/Å, so either may be a shelf and no true minimum.", "top_above_the_reactants_eV": {"rev-vdW-DF2": 1.69, "r²SCAN+rVV10": 1.84, "optB88-vdW": 1.7, "RPBE": 1.73, "range": "0.15 eV, 9% of their mean size (0.15 eV without RPBE)"}, "reaction_energy_eV": {"rev-vdW-DF2": 0.94, "r²SCAN+rVV10": 1.03, "optB88-vdW": 0.99, "RPBE": 1.08, "range": "0.14 eV, 14% of their mean size (0.09 eV without RPBE)", "signs": "agree"}, "rates": {"about": "By transition-state theory, at kT/h over the highest in free energy of the top and the two sides, with no tunnelling, diffusion or count of equivalent paths. Where two fragments meet, a constant is per site, and is to be multiplied by both coverages. The adsorbate's atoms vibrate harmonically on a rigid slab, with imaginary modes and those under 50 cm⁻¹ raised to that, which understates the entropy of what is loosely bound.", "°C": [200, 300, 400], "forward": {"rev-vdW-DF2_zero_point_change_to_the_top_eV": -0.13, "rev-vdW-DF2_prefactor_over_the_top_at_300_°C_per_s": "1.2e+13", "log10_rate_constant_per_s": {"rev-vdW-DF2": [-3.6, -0.6, 1.5], "r²SCAN+rVV10": [-5.2, -1.9, 0.4], "optB88-vdW": [-3.8, -0.7, 1.4], "RPBE": [-4.1, -1.0, 1.2], "range": [1.6, 1.3, 1.1], "range_without_RPBE": [1.6, 1.3, 1.1]}}, "backward": {"rev-vdW-DF2_zero_point_change_to_the_top_eV": -0.01, "rev-vdW-DF2_prefactor_over_the_top_at_300_°C_per_s": "6.5e+12", "log10_rate_constant_per_s": {"rev-vdW-DF2": [4.9, 6.3, 7.3], "r²SCAN+rVV10": [4.3, 5.8, 6.9], "optB88-vdW": [5.3, 6.6, 7.6], "RPBE": [6.0, 7.2, 8.1], "range": [1.7, 1.4, 1.2], "range_without_RPBE": [1.0, 0.8, 0.7]}}}, "in_rev-vdW-DF2": {"apart": {"CHCHC*": "C to 2 Mo and 1 Si; C to 1 Mo; C to 1 Mo and 1 Si", "CH*": "C to 2 Mo and 1 Si", "CHC*": "C to 2 Mo and 1 Si; C to 1 Mo and 1 Si"}, "along_the_path": {"before": {"eV_against_the_top_on_the_structures_mesh": -0.95, "parting_C2–C4_Å": 1.46, "bonded": "C to 2 Mo and 1 Si (×2); C to 1 Mo"}, "top": {"eV_against_the_top_on_the_structures_mesh": 0.0, "parting_C2–C4_Å": 2.08, "bonded": "C to 2 Mo and 1 Si (×2); C to 1 Mo"}, "after": {"eV_against_the_top_on_the_structures_mesh": -0.63, "parting_C2–C4_Å": 2.99, "bonded": "C to 2 Mo and 1 Si (×2); C to 1 Mo and 1 Si"}}, "at_the_top": {"bonds_to_the_slab_Å": {"C1–Si(s)": [1.89], "C1–Mo(s)": [2.08, 2.41], "C2–Mo(s)": [2.07], "C4–Si(s)": [1.88], "C4–Mo(s)": [2.18, 2.25]}, "own_bonds_Å": {"C1–C2": 1.38, "C2–H3": 1.09, "C4–H5": 1.1}, "bader_charge_e": -2.32, "bader_charges_e": {"C1": -1.04, "C2": -0.28, "H3": 0.1, "C4": -1.18, "H5": 0.08}, "work_function_eV": {"clean": 4.7, "with_it": 4.49}, "d_band_centre_of_the_bonded_atoms_when_clean_eV": -0.28, "largest_move_of_a_slab_atom_Å": 0.24, "wavenumbers_cm-1": "297i 285 315 387 436 473 498 562 637 692 841 951 1245 3040 3083", "structure_Å": "C1 0.00 0.00 1.01; C2 0.11 1.26 1.56; H3 0.36 1.62 2.56; C4 -1.54 2.41 1.02; H5 -1.74 2.43 2.10; Mo(s) 0.93 -1.09 -0.49; Mo(s) 0.15 1.95 -0.39; Si(s) -1.57 -0.39 0.03; Mo(s) -2.92 1.73 -0.53; Si(s) -1.48 4.00 0.04"}}, "run_times": ["a search for a fragment's poses with the learned potential PET-MAD (77 atoms): 363 s on 16 vCPUs (Intel Xeon).", "a search for a step's saddles with the learned potential PET-MAD (77 atoms): 276 s on 16 vCPUs (AMD EPYC).", "rev-vdW-DF2 search for a saddle and its ends in our DFT code, with the learned potential PET-MAD choosing the steps (77 atoms): 422 s on 16 vCPUs (AMD EPYC).", "rev-vdW-DF2 relaxation of a slab in our DFT code (72 atoms): 31 s on 16 vCPUs (AMD EPYC).", "rev-vdW-DF2 single point on a slab in our DFT code, with a search for lower electronic states, 3 runs (72 to 77 atoms): 19 to 259 s each on 16 vCPUs (AMD EPYC).", "r²SCAN+rVV10 single point on a slab in our DFT code, with a search for lower electronic states, 2 runs (72 to 77 atoms): 95 to 234 s each on 16 vCPUs (AMD EPYC, Intel Xeon).", "optB88-vdW single point on a slab in our DFT code, with a search for lower electronic states, 2 runs (72 to 77 atoms): 30 to 79 s each on 16 vCPUs (AMD EPYC, Intel Xeon).", "RPBE single point on a slab in our DFT code, with a search for lower electronic states, 2 runs (72 to 77 atoms): 39 to 47 s each on 16 vCPUs (AMD EPYC).", "searches for saddles and their ends with a learned potential, and not DFT (77 atoms): 23 s on one shared H100.", "rev-vdW-DF2 force constants of an adsorbate by finite differences in our DFT code (77 atoms): 608 s on 16 vCPUs (Intel Xeon)."]}